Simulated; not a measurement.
{"material": "amorphous Si₃₁As₁₉Se₃₇Te₁₃", "nominal_atomic_percent": {"As": 19.0, "Se": 37.0, "Si": 31.0, "Te": 13.0}, "how_its_cells_were_made": "A learned potential (a NEP) cooled 6 melts of about 100 atoms (starting temperature 1200 K) at 0.7 K/ps, under 0.3 GPa, and another, PET-MAD, annealed them. VASP, in r²SCAN+rVV10 without spin, then relaxed each glass's atoms and volume at 0 K. The melts were cooled under a load, which was chosen to bring six trial glasses near their measured densities. So fast a quench leaves more disorder than a real glass has, and the composition may really crystallise or unmix.", "cell": "Number 5 of 6. One cell's values scatter about the glass's.", "atoms_in_the_cell": {"As": 18, "Se": 36, "Si": 30, "Te": 13}, "structure": {"method": "A learned potential's quench, last relaxed in r²SCAN+rVV10 by our DFT code.", "cubic_cell_side_angstrom": 14.199, "positions_angstrom": {"As": [[2.89, 9.82, 2.15], [3.42, 8.18, 5.3], [0.22, 4.95, 3.92], [3.19, 9.17, 8.83], [8.1, 7.6, 8.42], [3.83, 11.57, 9.06], [3.59, 12.11, 5.08], [14.05, 1.04, 3.04], [10.38, 4.09, 3.56], [1.66, 9.05, 6.86], [11.7, 12.47, 12.62], [6.59, 13.62, 7.16], [6.02, 6.47, 7.63], [1.99, 12.9, 8.1], [4.46, 10.05, 4.06], [3.42, 0.24, 12.69], [3.41, 4.13, 0.21], [12.61, 12.38, 7.12]], "Se": [[10.55, 0.73, 8.21], [13.98, 11.79, 5.22], [6.53, 3.02, 12.4], [5.96, 14.15, 10.72], [0.42, 1.35, 5.36], [0.16, 2.05, 8.61], [10.56, 9.22, 1.99], [9.4, 0.57, 11.79], [7.21, 3.32, 5.4], [6.45, 10.08, 6.86], [13.71, 7.45, 0.69], [10.28, 1.88, 4.48], [11.88, 4.54, 7.06], [6.42, 10.71, 0.66], [9.6, 11.81, 13.76], [6.84, 3.61, 1.59], [7.63, 2.79, 8.9], [10.96, 5.03, 14.19], [4.19, 8.13, 13.26], [7.04, 14.14, 0.23], [12.42, 6.9, 11.41], [7.88, 7.37, 13.8], [8.79, 6.22, 10.29], [12.15, 8.28, 7.97], [9.03, 6.46, 6.49], [11.96, 7.29, 4.39], [13.37, 13.86, 10.61], [11.13, 1.47, 0.85], [9.95, 10.05, 5.92], [4.8, 1.07, 6.99], [11.37, 3.14, 10.55], [0.3, 4.38, 12.69], [3.95, 2.12, 3.61], [4.13, 13.25, 2.06], [6.13, 7.66, 2.35], [10.23, 11.2, 9.49]], "Si": [[4.82, 8.51, 7.2], [10.74, 7.92, 6.19], [14.1, 12.31, 9.02], [5.86, 2.25, 10.34], [4.12, 7.91, 1.38], [9.51, 1.88, 9.9], [12.19, 5.03, 4.81], [4.81, 0.52, 0.46], [4.75, 2.64, 1.52], [10.88, 11.39, 1.39], [11.71, 3.57, 1.61], [6.3, 8.98, 13.35], [3.12, 4.61, 8.75], [11.63, 0.83, 2.99], [13.98, 3.32, 2.24], [11.07, 8.59, 12.22], [11.73, 10.57, 11.11], [12.36, 1.43, 9.42], [11.39, 10.41, 7.65], [5.78, 1.67, 5.0], [11.97, 8.86, 0.21], [7.24, 0.86, 12.4], [8.79, 7.97, 11.78], [14.05, 4.1, 7.56], [4.2, 11.32, 0.84], [12.94, 5.88, 13.39], [1.75, 11.35, 6.32], [1.04, 3.57, 5.64], [1.21, 3.23, 0.32], [5.0, 11.85, 6.99]], "Te": [[7.01, 13.69, 4.55], [3.45, 4.18, 6.25], [10.77, 12.69, 3.48], [4.93, 5.93, 9.91], [2.66, 5.92, 1.93], [1.18, 0.75, 14.05], [14.12, 10.18, 10.37], [13.22, 11.19, 0.24], [6.43, 5.21, 3.55], [3.32, 2.47, 10.1], [0.92, 5.81, 9.05], [3.15, 11.83, 12.79], [7.13, 9.76, 11.08]]}}, "density": {"method": "The volume that VASP's r²SCAN+rVV10 gave after the learned potential's quench.", "known_error": "It was about 4% under the measured density in 32 chalcogenide glasses and films.", "g_per_cm3": 3.88}, "thermal_conductivity": {"method": "Calculated by the harmonic theory of Allen and Feldman, in r²SCAN+rVV10 without spin, by our plane-wave PAW DFT code. That relaxed the cell's atoms again at its volume, to 0.003 eV/Å, and found its force constants by perturbation theory, at 300 eV and Γ. They were interpolated to 4×4×4 wavevectors, with the long-ranged forces of the Born charges. A mode's diffusivity sums its couplings to the others by the heat flux, and we gave that sum's delta function a Gaussian's standard deviation of 0.51 meV, which is four spacings of the lower half of the modes. The modes have Bose–Einstein statistics, and the structure is frozen at every temperature. Anharmonicity, the long free paths of sound waves, any electrons' heat and a film's interfaces are left out.", "known_error": "It usually reads low, and it failed its check on changes. For about 35 chalcogenide glasses and films at room temperature, it gave a median of about 0.75 of the measured value, and 0.6 to 1.15 for eight in ten. Most bulk selenides read about 0.7, as did Ge₂Sb₂Te₅, the best-measured film, while one laboratory's films and two Te-rich glasses mostly read high. It followed the changes among bulk Ge–Ga–Se glasses, but among like tellurides it did worse than assuming none. Other temperatures are unchecked, and many such glasses soften or crystallise below 600 K.", "at_300_k_w_per_m_k": 0.151, "along_x_y_and_z_at_300_k_w_per_m_k": [0.138, 0.167, 0.146], "by_temperature_w_per_m_k": {"100 K": 0.127, "150 K": 0.138, "200 K": 0.145, "250 K": 0.148, "300 K": 0.151, "400 K": 0.153, "500 K": 0.154, "600 K": 0.155}}, "dielectric_response": {"method": "Perturbation theory in r²SCAN+rVV10 by our DFT code, on one shifted k-point, with the ions' part from the harmonic modes at Γ. One soft mode can dominate that part in a cell.", "known_error": "These weren't checked against measurements, and defect levels in a quenched cell's gap can inflate them. In 99 chalcogenide cells the electronic constant was a median 6% above that of a method in VASP, and the static one 9%.", "electronic_dielectric_constant": 6.83, "static_dielectric_constant": 8.89, "mean_born_charges_e": {"As": 0.04, "Se": -1.33, "Si": 1.85, "Te": -0.66}}, "run_times": ["r²SCAN+rVV10 relaxation, perturbation theory with a field and Allen–Feldman sums in our DFT code (97 atoms): 702 s on 16 vCPUs (AMD EPYC)."]}